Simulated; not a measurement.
{"formula": "BaRh2Sb", "space_group": "R-3m", "property": "optical response and colour of a metal", "method": {"name": "r²SCAN+rVV10", "program": "dft", "known_error": "In our tests on 21 metals, its reflectance near 633 nm missed the measured one by 4 percentage points in the median, but by 19 to 28 in copper, TiN and AuAl₂, and in an earlier test by 38 in VN."}, "notes": ["The spectrum is that of independent particles, without local fields or spin–orbit coupling. The free electrons' damping isn't calculated, but taken as 0.1 eV. The transitions between bands are smeared by 0.1 eV, and their lifetimes, which would smooth peaks and dips, are left out.", "A reflectance is a flat surface's at normal incidence, and the colour is that of its mirror reflection in daylight. They and ε are means over polarisations. The film is free-standing and has that mean ε, and the sunlight is AM1.5G. The sphere is far smaller than the wavelength, and a value for a range is a mean over photon energy. The dip is the lowest clear local minimum from 390 to 750 nm, and its place is only rough.", "The lowest plasmon is taken as the first energy at which ε₁ rises through zero with an ε₂ under 2, or under 5 if that zero is sharp. The strongest peak of energy loss can lie far higher. Over 8 eV ε₁ often grazes zero, so the plasmon can be many eV wide, and another zero could have counted. Its energy hasn't been tested against measurement."], "structure": {"cell": {"a": 4.498, "c": 16.624}, "sites": [["Ba", "3a", 0, 0, 0], ["Rh", "6c", 0, 0, 0.1947], ["Sb", "3b", 0, 0, 0.5]], "relaxed_in": "r²SCAN+rVV10", "starting_structure": "a calculated one from the Alexandria database"}, "values": {"unscreened_plasma_energy_of_free_electrons_eV": 3.56, "least_unscreened_plasma_energy_over_polarisations_eV": 1.57, "polarisation_of_plasmon_and_onset": "across c", "lowest_plasmon_eV": 10.74, "interband_onset_eV": null, "reflectance_percent": {"450 nm": 45, "550 nm": 44, "633 nm": 51, "650 nm": 53}, "permittivity_at_633_nm": {"ε1": -0.52, "ε2": 13}, "dip_in_reflectance": {"wavelength_nm": 480, "reflectance_percent": 41}, "interband_ε2": {"0.5 eV": 20, "0.75 eV": 20, "1 eV": 28, "1.25 eV": 17, "1.5 eV": 15, "2 eV": 12, "3 eV": 12, "5 eV": 4.8}, "plasmonic_quality_−ε1/ε2_at_633_nm": 0.04, "colour_CIELAB": {"L*": 73, "a*": 4, "b*": 1, "C*": 4}, "sunlight_absorbed_by_an_opaque_piece_percent": 49, "daylight_through_a_10_nm_film_percent": 35, "width_of_hyperbolic_range_eV": 0.1, "absorption_of_a_small_sphere_in_water_um2_per_um3": {"400 to 700 nm": 18, "700 to 1350 nm": 5.3}, "mean_interband_ε2_from_800_to_2500_nm": 20}, "ground_state": {"method": "r²SCAN+rVV10", "program": "dft", "energy_above_hull_meV_per_atom": 81, "magnetic_order": "none"}, "notes_on_the_results": {"notes": ["The free electrons' plasma energy is 3.56 eV (4.2 across c and 1.6 along c). The plasmon is given for light polarised across c, where the crystal conducts best. That polarisation's ε₁ first rises through zero at 0.80 eV, but with an ε₂ of 35 that is too damped to count as a plasmon. The lowest zero that is sharp, or has little loss, is the plasmon at 10.74 eV.", "Up to 8 eV, the mean ε₂ of the transitions between bands has local peaks of 28 at 1.0 eV, 5.2 at 4.9 eV and 5.2 at 6.4 eV. For light polarised across c, the ε₂ of the transitions between bands is already over 1 at 0.3 eV, the lowest energy that is looked at, so no onset is given. A clear window, in which it stays under 1 just above the plasmon, is looked for only where the plasmon lies under 5 eV.", "At 633 nm, by axis, ε is −5.4 + 13i across c and 9.2 + 13i along c. Depending on the polarisation, it reflects 57% across c and 41% along c, a contrast of 16 points.", "Between 0.5 and 5 eV, a small sphere of it in water absorbs with its most prominent peak at 3.88 eV, where its cross-section for each volume is 74 μm² per μm³ and ε is −2.2 + 4.3i for the polarisation that absorbs most. The sphere's plasmon needs ε₁ near −3.5 and a small ε₂.", "From 0.51 eV to 0.61 eV the crystal is hyperbolic: ε₁ is negative for one polarisation and positive for another, and in both larger in size than ε₂. The loss matters least at 0.56 eV, where ε is −42 + 29i across c and 7.8 + 5.0i along c. Its lower end is set by the positive ε₁, and just beyond it ε is 5.3 + 5.8i along c. Its upper end is set by the negative ε₁, and just beyond it ε is −24 + 26i across c."]}, "run_times": {"this_property": ["r²SCAN+rVV10 single point with independent-particle optics (4 atoms, 675 k-points, 73 bands, k·p interpolation between the k-points): 33 s on 4 vCPUs (AMD EPYC)."]}}